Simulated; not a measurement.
{"formula": "Mn9Co4Ga11", "space_group": "Cm", "property": "relaxed structure and formation energy", "method": {"name": "r²SCAN", "program": "dft", "known_error": "On magnetic metals in our tests, it missed measured formation enthalpies by 0.08 eV per atom and volumes by 2% on average. Its competing phases and elements may have used any of our builds. Put on one zero, their energies agreed within 0.13 meV per atom in nine of ten, but about one magnetic run in fifty ended in another state."}, "notes": ["A learned potential took the relaxation's first steps, and DFT finished it. No distortion of lower symmetry was looked for, except any that an order of spins or orbitals brings, so the crystal may be unstable against one.", "The hull is built from a list of measured and predicted phases of these elements, in the same method. Most of those were relaxed by a learned potential and then loosely by DFT, which in a few left the potential's cell as it was.", "In our tests the cohesive energies of 22 transition metals missed by 0.4 eV per atom on average, and a compound carries its elements' errors in proportion.", "The states at the Fermi level are averaged over about 0.1 eV.", "A label such as Mn1 counts that element's sites, in the structure's order.", "The crystal's structure is within 0.1 Å of space group C2/m.", "The formation energy is relative to antiferromagnetic δ-Mn (lower in r²SCAN than its usual form), ferromagnetic fcc Co (lower in r²SCAN than its usual form) and α-Ga.", "Our list of phases has no other structure of this formula, so none was compared.", "r²SCAN puts the magnetic metals Cr, Fe and Co too low in energy beside many of their compounds, so one that has been made can seem unstable, most of all where that element is among its competing phases. In our tests, the formation energies of CoSb, Co₂P, Zr₂Co, HfCo₂, FeGe, FeSi and Cr₃Si lay about 0.1 to 0.2 eV per atom above measured ones, but those of Pt's alloys with Cr or Fe (CrPt₃, FePt, FePt₃ and Fe₃Pt) lay about as far below.", "r²SCAN can give a metal moments that are too large, or that the real one lacks, and can choose the wrong order.", "r²SCAN's large moments on Mn made several metals' volumes over 5% too large in our tests."], "caution": "Some of these results are doubtful; see the notes after them.", "structure": {"cell": {"a": 22.264, "b": 5.636, "c": 12.799, "beta": 124.3}, "sites": [["Mn", "2a", 0, 0, 0], ["Mn", "2a", 0.0017, 0, 0.6973], ["Mn", "2a", 0.0145, 0, 0.5047], ["Mn", "2a", 0.1623, 0, 0.1248], ["Mn", "2a", 0.1839, 0, 0.4359], ["Mn", "2a", 0.2477, 0, 0.8508], ["Mn", "2a", 0.3133, 0, 0.2585], ["Mn", "2a", 0.3347, 0, 0.5682], ["Mn", "2a", 0.4826, 0, 0.188], ["Mn", "2a", 0.4953, 0, 0.9954], ["Mn", "2a", 0.4981, 0, 0.6927], ["Mn", "2a", 0.514, 0, 0.5039], ["Mn", "2a", 0.6643, 0, 0.12], ["Mn", "2a", 0.6837, 0, 0.4373], ["Mn", "2a", 0.7512, 0, 0.847], ["Mn", "2a", 0.8135, 0, 0.257], ["Mn", "2a", 0.833, 0, 0.5725], ["Mn", "2a", 0.9831, 0, 0.187], ["Co", "2a", 0.1431, 0, 0.887], ["Co", "2a", 0.1485, 0, 0.5929], ["Co", "2a", 0.3491, 0, 0.1023], ["Co", "2a", 0.3549, 0, 0.8081], ["Co", "2a", 0.644, 0, 0.8892], ["Co", "2a", 0.6483, 0, 0.5924], ["Co", "2a", 0.8493, 0, 0.1011], ["Co", "2a", 0.8542, 0, 0.8064], ["Ga", "4b", 0.0674, 0.2511, 0.9165], ["Ga", "4b", 0.0719, 0.2494, 0.403], ["Ga", "4b", 0.0945, 0.253, 0.2133], ["Ga", "4b", 0.1159, 0.2516, 0.7116], ["Ga", "4b", 0.2435, 0.2499, 0.0377], ["Ga", "4b", 0.2485, 0.2521, 0.3467], ["Ga", "4b", 0.2543, 0.249, 0.6566], ["Ga", "4b", 0.381, 0.2498, 0.9815], ["Ga", "4b", 0.4027, 0.2524, 0.4799], ["Ga", "4b", 0.4251, 0.2506, 0.2892], ["Ga", "4b", 0.4293, 0.2502, 0.7749]], "relaxed_in": "r²SCAN", "before_relaxation": {"source": "a calculated one from the Alexandria database", "space_group": "Cmmm", "cell": {"a": 14.008, "b": 16.471, "c": 2.74}, "sites": [["Mn", "2a", 0, 0, 0], ["Mn", "8p", 0.116, 0.2486, 0], ["Mn", "8p", 0.1319, 0.4193, 0], ["Co", "8p", 0.1382, 0.0941, 0], ["Ga", "2c", 0.5, 0, 0.5], ["Ga", "4h", 0.2348, 0, 0.5], ["Ga", "4j", 0, 0.1434, 0.5], ["Ga", "4j", 0, 0.3385, 0.5], ["Ga", "8q", 0.2474, 0.3295, 0.5]]}}, "values": {"formation_energy_eV_per_atom": -0.143, "energy_above_hull_meV_per_atom": 98, "cohesive_energy_eV_per_atom": 3.44, "band_gap_eV": 0.0, "states_at_fermi_level_per_eV_per_atom": 0.49, "unenhanced_sommerfeld_coefficient_mJ_per_K2_per_mol_of_atoms": 1.15, "density_g_per_cm3": 7.5, "volume_Å3_per_atom": 13.82, "magnetic_order": "ferrimagnetic", "kind_of_order_is_decided_in_this_method": false, "net_moment_μB_per_formula_unit": 0.09, "dimensions_of_bonding": 3, "is_polar": false, "nearest_neighbours_Å": {"Co–Ga": 2.38, "Mn–Co": 2.52, "Mn–Mn": 2.62, "Mn–Ga": 2.65}, "neighbours": {"Mn1 and Mn11": "4 Mn at 2.62 to 3.04 Å, 8 Ga at 2.68 to 2.89 Å and 1 Co at 2.76 to 2.77 Å", "Mn2 and Mn10": "4 Mn at 2.64 to 3.15 Å, 1 Co at 2.66 to 2.68 Å and 8 Ga at 2.71 to 2.83 Å", "Mn3, Mn5, Mn7, Mn9, Mn12, Mn14, Mn16 and Mn18": "1 Co at 2.52 to 2.54 Å, 3 Mn at 2.62 to 2.82 Å and 8 Ga at 2.67 to 2.78 Å [anticuboctahedron]", "Mn4, Mn8, Mn13 and Mn17": "8 Ga at 2.65 to 2.96 Å, 4 Mn at 2.75 to 3.15 Å and 1 Co at 2.73 to 2.84 Å", "Mn6 and Mn15": "4 Co at 2.62 to 2.75 Å, 8 Ga at 2.77 to 2.93 Å and 2 Mn at 2.82 Å", "Co1, Co4, Co5 and Co8": "6 Ga at 2.38 to 2.43 Å, 3 Mn at 2.62 to 2.84 Å and 2 Co at 2.82 Å", "Co2, Co3, Co6 and Co7": "6 Ga at 2.45 to 2.47 Å, 3 Mn at 2.52 to 2.75 Å and 2 Co at 2.82 Å", "Ga1 and Ga11": "2 Co at 2.38 to 2.39 Å, 3 Ga at 2.54 to 2.83 Å and 6 Mn at 2.65 to 2.77 Å", "Ga2 and Ga10": "2 Co at 2.45 to 2.47 Å, 6 Mn at 2.67 to 2.71 Å and 4 Ga at 2.73 to 2.83 Å [anticuboctahedron]", "Ga3, Ga6 and Ga9": "8 Mn at 2.69 to 2.80 Å and 4 Ga at 2.74 to 2.85 Å", "Ga4, Ga5, Ga7 and Ga8": "4 Co at 2.40 to 2.47 Å, 6 Mn at 2.71 to 2.96 Å and 2 Ga at 2.80 to 2.84 Å"}, "lowest_mixture_of_other_formulas": [{"formula": "MnGa", "space_group": "P4/mmm", "share_of_atoms": 0.417, "formation_energy_eV_per_atom": -0.236, "structure_is_from": "the Materials Project"}, {"formula": "Mn2CoGa", "space_group": "Cmcm", "share_of_atoms": 0.333, "formation_energy_eV_per_atom": -0.277, "structure_is_from": "our own calculations"}, {"formula": "CoGa2", "space_group": "P4/mmm", "share_of_atoms": 0.25, "formation_energy_eV_per_atom": -0.204, "structure_is_by_analogy": true}], "energy_above_that_mixture_meV_per_atom": 98}, "notes_on_the_results": {"notes": ["The crystal's relaxation began in space group Cmmm with 24 atoms in the primitive cell, and didn't keep that symmetry.", "The magnetic order is undecided, since the lowest states are too close to rank with confidence.", "Against the structure on which the magnetic orders were first compared, the lowest one's relaxation strains the crystal by up to 3.0% and shifts atoms by up to 0.28 Å."]}, "run_times": {"relaxation_and_ground_state": ["The learned potential PET-OMat, first guess at the structure, which DFT may not use (24 atoms): 27 s on 4 vCPUs (AMD EPYC).", "r²SCAN single point, 21 runs (spin-polarised): from 43 s (24 atoms, 126 k-points, light settings) to 3.9 min (48 atoms, 81 k-points, light settings) on 4 vCPUs, summing to 39 min.", "r²SCAN single point, 7 runs (spin-polarised): from 3 s (24 atoms, 126 k-points, light settings) to 7 s (48 atoms, 81 k-points, light settings) on one H100 GPU, summing to 36 s.", "r²SCAN single point, 21 runs (spin-polarised): from 16 s (24 atoms, 126 k-points, light settings) to 5.8 min (48 atoms, 160 k-points) on 16 vCPUs, summing to 27 min.", "r²SCAN relaxation, 2 runs (spin-polarised): 7 s (48 atoms, 81 k-points, 6 steps) and 10 s (24 atoms, 126 k-points, 15 steps) on one H100 GPU.", "r²SCAN relaxation (24 atoms, 126 k-points, spin-polarised, 2 steps): 2.7 min on 4 vCPUs (Intel Xeon Platinum 8488C).", "r²SCAN relaxation, 5 runs (spin-polarised): from 1.9 min (48 atoms, 56 k-points, 6 steps) to 4.1 min (48 atoms, 81 k-points, 10 steps) on 16 vCPUs, summing to 15 min.", "r²SCAN single point, 9 runs (24 atoms, spin-polarised, light settings): from 2.4 min to 17 min (both of those: 126 k-points) on 4 vCPUs, summing to 87 min.", "r²SCAN single point, 17 runs (spin-polarised, light settings): from 69 s to 8.4 min (both of those: 24 atoms, 126 k-points) on 16 vCPUs, summing to 73 min.", "r²SCAN single point, 18 runs (spin-polarised, light settings): from 17 s to 3.8 min (both of those: 48 atoms, 72 k-points) on one H100 GPU, summing to 26 min.", "r²SCAN single point, 12 runs (24 atoms, spin-polarised, light settings): from 2.2 min (126 k-points) to 8.9 min (144 k-points) on 32 vCPUs, summing to 47 min.", "r²SCAN single point, with its SCF unconverged, 8 runs (24 atoms, spin-polarised, light settings): from 7.1 min (144 k-points) to 39 min (126 k-points) on 4 vCPUs, summing to 2.8 h.", "r²SCAN single point, with its SCF unconverged, 9 runs (spin-polarised, light settings): from 3.9 min (24 atoms, 126 k-points) to 9.5 min (48 atoms, 84 k-points) on 16 vCPUs, summing to 53 min.", "r²SCAN relaxation, with its SCF unconverged (48 atoms, 81 k-points, spin-polarised, 7 steps): 7.7 min on one H100 GPU.", "r²SCAN relaxation (48 atoms, 81 k-points, spin-polarised, 9 steps): 2.5 h on 32 vCPUs (AMD EPYC).", "r²SCAN single point with band energies (48 atoms, 160 k-points, bands at 134 k-points, spin-polarised): 17 min on 16 vCPUs (AMD EPYC).", "Together these used 174 vCPU-hours and 35 min of an H100."]}}